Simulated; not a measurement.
{"formula": "Ru3Pt", "space_group": "P-6m2", "property": "plasma frequency and Fermi velocity", "method": {"name": "r²SCAN", "program": "The DFT code and BoltzTraP2 26.3.1", "known_error": "In our tests on 28 metals, its plasma frequencies missed the measured ones by 13% in the median and were mostly too high, most of all in the magnets Fe and FeSn, at 1.7 and 2.6 times the measured."}, "notes": ["BoltzTraP2 interpolated the bands from 305 irreducible k-points. The sums over the Fermi surface are at 300 K, without spin–orbit coupling. The plasma frequency is Drude's, unscreened. All electrons are taken to have one mean free path λ, which isn't calculated. Correlations that make electrons heavier are left out."], "values": {"plasma_frequency_eV": 6.93, "rms_fermi_velocity_1e5_m_per_s": 5.82, "resistivity_times_mean_free_path_1e-16_ohm_m2": 6.33, "lowest_plasma_frequency_eV": 5.27, "highest_plasma_frequency_eV": 7.63, "resistivity_times_mean_free_path_along_best_axis_1e-16_ohm_m2": 5.18, "resistivity_times_mean_free_path_along_worst_axis_1e-16_ohm_m2": 11.4}, "structure": {"cell": {"a": 2.722, "c": 8.71}, "sites": [["Ru", "1a", 0, 0, 0], ["Ru", "2h", "1/3", "2/3", 0.237], ["Pt", "1b", 0, 0, 0.5]], "relaxed_in": "r²SCAN", "starting_structure": "a calculated one from the Alexandria database"}, "ground_state": {"method": "r²SCAN", "program": "dft", "energy_above_hull_meV_per_atom": 22, "magnetic_order": "none"}, "notes_on_the_results": {"notes": ["The plasma frequency is 7.63 eV in the ab plane and 5.27 along c, with a root mean square of 6.93. On their own k-mesh, these sums have 0.76 states per eV and atom at the Fermi level.", "The resistivity times λ is 5.18 × 10⁻¹⁶ Ω m² in the ab plane and 11.4 along c, with a harmonic mean of 6.33."]}, "run_times": {"this_property": ["r²SCAN single point with band energies, 3 runs (4 atoms, 980 k-points): from 6 s (bands at 132 k-points) to 10 s (bands at 320 k-points) on 4 vCPUs (AMD EPYC), summing to 23 s.", "BoltzTraP2, band interpolation and Boltzmann transport, 2 runs (4 atoms, 10 bands): 12 s (132 irreducible k-points) and 17 s (305 irreducible k-points) on 4 vCPUs (AMD EPYC).", "Together these used 3.5 vCPU-minutes."]}}